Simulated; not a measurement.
{"formula": "BaGd2Te4", "space_group": "Pnma", "property": "magnetic ordering temperature, exchange couplings and magnons", "method": {"name": "r²SCAN+rVV10 fit to collinear orders' energies, with a classical Monte Carlo", "program": "The DFT code and UppASD 6.0.2", "known_error": "Our tests had too few crystals with such spins to give its error."}, "notes": ["These values belong to the calculated collinear order, which may well not be the real one, and another order would have others.", "The couplings are from the energies of collinear orders, with the relaxed crystal held. 25 runs were made, in cells of up to 56 atoms. The k-meshes have 6 to 12 points.", "The Curie–Weiss temperature is much rougher than an ordering temperature, and can have the wrong sign where couplings compete.", "With the same couplings, quantum spins S would have mean-field and Curie–Weiss temperatures (S + 1)/S times as large as these classical ones.", "The model leaves out the spins' dipolar energy, which matters where they order at a few kelvin.", "An element's sites are numbered as they come in the structure.", "The values leave out spin–orbit coupling.", "The remaining notes are on the crystal's structure and ground state.", "Without spin–orbit coupling, a narrow gap in r²SCAN+rVV10 of a compound of Sb, Te, Hg or Tl can be too wide as well as too narrow.", "With spin–orbit coupling a gap in r²SCAN+rVV10 is usually too narrow, so it needn't be nearer the real one than the gap without.", "r²SCAN+rVV10 can choose the wrong magnetic order, or give one to a crystal that really has none."], "caution": "Some of these results are doubtful; see the notes after them.", "values": {"neel_temperature_K": null}, "structure": {"cell": {"a": 13.74, "b": 4.492, "c": 16.298}, "sites": [["Ba", "4c", 0.2396, 0.25, 0.1683], ["Gd", "4c", 0.0616, 0.25, 0.3908], ["Gd", "4c", 0.081, 0.25, 0.9031], ["Te", "4c", 0.0901, 0.25, 0.5777], ["Te", "4c", 0.2944, 0.25, 0.8355], ["Te", "4c", 0.3708, 0.25, 0.5288], ["Te", "4c", 0.4742, 0.25, 0.2838]], "relaxed_in": "r²SCAN+rVV10", "starting_structure": "a measured one from the Crystallography Open Database"}, "ground_state": {"method": "r²SCAN+rVV10", "program": "dft", "energy_above_hull_meV_per_atom": 0, "magnetic_order": "antiferromagnetic", "kind_of_order_is_decided_in_this_method": false}, "notes_on_the_results": {"notes": ["The fit is too poor for any of the figures below to be given as a value. Such a misfit comes from couplings of more than two spins, from orbitals that are filled differently in different orders, or from longer couplings than could be fitted.", "They are fitted to E = −Σ J e·e over pairs of unit vectors, so a positive J favours parallel spins. There are 7 couplings, out to 7.4 Å, which take in those of longer bonds. Of the couplings, 2 are too small to tell from none, and taken as none. The model lacks a coupling between spins two steps apart along a row of neighbours, at 9.0 Å, which no order in a merely doubled cell can show. The fit misses the energies by 0.09 meV per spin, where those energies span 1.3 meV per spin. The spins are Gd1 7.0 and Gd2 7.0 μB, by the orders' net moments.", "The chief couplings in meV, each with the first atom's number of such neighbours and how their spins lie: Gd2–Gd2 −0.38 (2 at 4.47 Å, opposed), −0.44 (2 at 4.49 Å, parallel); Gd1–Gd1 −0.20 (2 at 4.49 Å, parallel), −0.32 (2 at 4.54 Å, opposed); Gd1–Gd2 −0.12 (2 at 5.64 Å, opposed).", "All of one atom's couplings add up to: Gd1 +0.46, Gd2 +0.12 meV. In such a sum each counts as positive where it favours this order. In the model, parallel spins lie 0.94 meV per spin above this order, with the structure held.", "Cooled in UppASD, the model ends in a spiral or canted state, 0.26 meV per spin below this order. That gain is 64.0% of the cooled state's energy. In that state the Gd2–Gd2 pairs at 4.49 Å that are parallel in this order have a mean cosine of −0.65, and the Gd1–Gd1 pairs at 4.49 Å that are parallel in this order have a mean cosine of −0.63.", "In a classical Monte Carlo (UppASD) the cooled state orders at 0.70 K, against 3.7 K in mean field. That state isn't the collinear order that was calculated. In one direction its order has next to no stiffness, since its layers or chains are hardly coupled or since couplings cancel, and a lone layer or chain of such spins never quite orders. So the Monte Carlo's figure is only an estimate: the temperature at which the order spreads across the finite sample that was simulated, or across one of its layers. Whether and where the real crystal orders would depend on its anisotropy and on quantum fluctuations, which are left out. The Curie–Weiss temperature is −6.1 K for these classical spins.", "The remaining notes are on the crystal's structure and ground state.", "The magnetic order is undecided, since the lowest states are too close to rank with confidence.", "The gap depends on the order: in r²SCAN+rVV10 and on the same k-points, another state, with a net moment of 3.5 μB per formula unit, has a gap that is 0.06 eV narrower.", "The ground state's band edges weren't searched for again with spin–orbit coupling, so its gap with that may be too wide."]}, "run_times": {"this_property": ["r²SCAN+rVV10 single point, 25 runs (spin-polarised): from 22 s (28 atoms, 12 k-points) to 1.9 min (56 atoms, 8 k-points) on 16 vCPUs, summing to 15 min.", "UppASD, classical Heisenberg Monte Carlo temperature scan with the model's ground state (8 spins and 24 couplings per cell, supercells of some thousands of spins): 36 s on 16 vCPUs (AMD EPYC).", "Together these used 4.3 vCPU-hours."]}}